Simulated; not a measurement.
{"formula": "Au2In", "space_group": "I4/mmm", "property": "surface energy and work function", "of": {"face": "(0 0 1)", "termination": "Au, with In at 1.40 Å beneath it as cut"}, "method": {"name": "r²SCAN on a slab", "program": "dft", "known_error": "In our r²SCAN tests, work functions were 0.2 eV too low on average and up to 0.7 (37 faces of 16 crystals), and five elements' mean surface energies within 21% of measurement; compounds' are untested."}, "notes": ["The surface stress is rough: in our test on one face of a metal, it went from 0.8 to 1.9 N/m with the mesh and the thickness.", "The cut breaks 29.0 Au–Au (2.98 Å) and 14.5 Au–In (2.81 Å) bonds per nm², for the two new faces together.", "The slab is bare and stoichiometric. A learned potential (PET-OMat) chose its cut and starting positions, from which r²SCAN relaxed it. A reconstruction may have been missed, and no other thickness was tried.", "The values leave out spin–orbit coupling."], "caution": "Some of these results are doubtful; see the notes after them.", "values": {"surface_energy_J_per_m2": 0.96, "work_function_eV": 4.45, "tensile_surface_stress_averaged_over_directions_N_per_m": -1.4, "outer_atoms_move_out_from_slab_middle_A": {"Au": -0.24}}, "structure": {"cell": {"a": 3.716, "c": 8.435}, "sites": [["Au", "4e", 0, 0, 0.3334], ["In", "2a", 0, 0, 0]], "relaxed_in": "r²SCAN", "starting_structure": "a calculated one, made by putting other elements into a structure from the Materials Project or the Crystallography Open Database and relaxing it with the learned potential PET-OMat", "slab": {"atoms": 12, "thickness_A": 16.9, "surface_cell": {"a": 3.72, "b": 3.72, "gamma": 90.0}}}, "ground_state": {"method": "r²SCAN", "program": "dft", "energy_above_hull_meV_per_atom": 11, "magnetic_order": "none"}, "notes_on_the_results": {"notes": ["Another cut of this face, which the learned potential puts about as low or lower, wasn't calculated to the end or failed a check."]}, "run_times": {"this_property": ["The learned potential PET-OMat, first guess at the structure, which DFT may not use (3 atoms): 8 s on 4 vCPUs (AMD EPYC).", "The learned potential PET-OMat, screening and relaxations of candidate slabs, 3 runs (at most 112 atoms): from 39 s (1 face) to 4.0 min (13 faces) on 16 vCPUs (AMD EPYC), summing to 5.4 min.", "r²SCAN relaxation in a fixed cell, 4 runs (cell with vacuum): from 13 s (18 atoms, 64 k-points, 5 steps) to 2.1 min (24 atoms, 50 k-points, 11 steps) on 16 vCPUs, summing to 3.8 min.", "r²SCAN single point, 5 runs: from 25 s (6 atoms, 1,760 k-points) to 3.1 min (30 atoms, 88 k-points, cell with vacuum) on 16 vCPUs, summing to 5.7 min.", "r²SCAN single point, 3 runs: from 34 s (3 atoms, 3,025 k-points) to 48 s (12 atoms, 225 k-points, cell with vacuum) on 4 vCPUs (Intel Xeon), summing to 2.0 min.", "Together these used 4.1 vCPU-hours.", "These runs were for 4 cuts of its faces together."]}}